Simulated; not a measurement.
{"formula": "In2SbAs", "space_group": "P-4m2", "property": "dilute substitutional solute", "of": {"solute": "Al"}, "method": {"name": "r²SCAN+rVV10 supercell, relaxed in a fixed cell and corrected for its strain", "program": "dft", "known_error": "In pure non-magnetic metals, plain r²SCAN missed 22 measured heats of solution by 0.13 eV on average and up to 0.5, 32 changes of volume by 0.6 Å³ and up to 3.8, with transition metals' the worst, and 18 bindings with a vacancy by 0.07 eV and up to 0.2, and all three heats at saturation were 0.3 to 0.7 eV too high; no compound was checked."}, "notes": ["One atom of Al took the place of one of In or As or Sb in a supercell of 48 atoms that repeats every 11.8 Å, and the atoms were relaxed in the fixed cell. Each of three unlike sites was calculated.", "No site between the atoms was calculated. Each relaxation kept its starting symmetry, so a lower form with less would have been missed. Zero-point motion and the entropy of vibrations are left out.", "The values leave out spin–orbit coupling."], "caution": "Some of these results are doubtful; see the notes after them.", "structure": {"cell": {"a": 4.456, "c": 6.309}, "sites": [["In", "2g", 0, 0.5, 0.2669], ["Sb", "1a", 0, 0, 0], ["As", "1c", 0.5, 0.5, 0.5]], "relaxed_in": "r²SCAN+rVV10", "starting_structure": "an ordered model of a disordered alloy, made by putting other elements into a structure from the Materials Project or the Crystallography Open Database and relaxing it with the learned potential PET-OMat"}, "values": {"replaces": "In", "heat_of_solution_from_its_element_eV": -0.6, "chemical_potential_of_the_replaced_atom_for_that_heat_from_its_element_eV": -0.4, "heat_of_solution_at_saturation_eV": 0.3, "change_of_volume_Å3_per_solute_atom": -12.4}, "ground_state": {"method": "r²SCAN+rVV10", "program": "dft", "energy_above_hull_meV_per_atom": 23, "magnetic_order": "none"}, "notes_on_the_results": {"notes": ["Its heat of solution on In is −0.60 eV, counted from fcc Al (space group Fm-3m), so dissolving it gives off heat. That is for the growth of the host that favours the solute most, with a chemical potential, counted from the element at 0 K, of −0.40 eV for In, in equilibrium with elemental Sb and solid InAs from the Materials Project. It would be 1.51 eV on As and 1.66 eV on Sb, in the growth that favours each. So those differences aren't site preferences. In a growth in which the host is poorest in In, the Al prefers the site of In to that of As by 2.51 eV. In a growth in which the host is poorest in As, the Al prefers the site of In to that of As by 1.71 eV. In a growth in which the host is poorest in Sb, the Al prefers the site of In to that of As by 1.71 eV. At saturation the heat on In is 0.30 eV, with chemical potentials, counted from the elements at 0 K, of −0.50 eV for Al and 0.00 eV for In, in equilibrium with solid InSb from the Materials Project and solid InAlAs₂ from Alexandria. That heat depends on how stable solid InAlAs₂ really is, for which only a predicted structure was used. The higher that is, the less dissolves. The host lies 23 meV per atom above its competing phases, which set the chemical potentials. Its own atoms' are on average that much higher, and one element's may be several times that, which would shift the heats.", "Relaxing moves the nearest atoms: 2 As by 0.14 Å inwards on average; 2 Sb by 0.14 Å inwards on average. By the cell's stress and the host's bulk modulus, each atom of Al would shrink the crystal by 12.4 Å³, or 40% of a mean atom's volume. For the fixed cell's strain, 0.01 eV has been taken off its energy there. No moment was put on the solute.", "Only the neutral solute was calculated. The host's bands only touch or overlap slightly, so the real crystal may have a gap, and a charged solute may then cost less.", "The remaining notes are on the crystal's structure and ground state.", "Another structure of this formula, one from Alexandria in space group I-42d, lies 13 meV per atom below the crystal.", "The ground state's bands, in r²SCAN+rVV10, touch or overlap only slightly, and that functional can close a real gap."]}, "run_times": {"this_property": ["Choice of a supercell: 4 s on 16 vCPUs (Intel Xeon).", "r²SCAN+rVV10 single point, 6 runs: from 15 s (4 atoms, 1,344 k-points) to 5.4 min (48 atoms, 112 k-points) on 16 vCPUs (AMD EPYC), summing to 16 min.", "r²SCAN+rVV10 relaxation in a fixed cell, 6 runs (48 atoms, 12 k-points): from 49 s (4 steps) to 82 s (5 steps) on 16 vCPUs (AMD EPYC), summing to 6.0 min.", "Together these used 5.9 vCPU-hours.", "Its runs, timed or not, include those on the perfect crystal, but not any shared ones behind its elements' energies and its competing phases."]}}